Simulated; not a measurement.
{"formula": "WTe3O12", "space_group": "P2", "property": "refractive index and optical absorption", "method": {"name": "r²SCAN by independent particles, moved to HSE06's gap, without excitons, local fields, phonons or spin–orbit coupling", "program": "dft", "known_error": "In our tests on 54 crystals with direct gaps over 1.2 eV, it missed the refractive index measured below the gap by 3% on average, while Abbe numbers were about a quarter too high, and absorption near the edge was often only half the measured."}, "notes": ["If p, d or f levels of W and Te form a band edge, spin–orbit coupling mixes them, which can brighten a weak or forbidden transition, though not one that parity forbids, and can shrink the spread between polarisations.", "The onsets share the error of HSE06's gap. In our tests on 25 oxides of early transition metals to which it gave 2 to 4 eV, HSE06 missed the measured gap, mostly an edge of absorption, by 0.4 eV on average, and was usually too wide.", "The remaining notes are on the crystal's structure and ground state.", "The gap in r²SCAN is typically 20 to 30% too narrow, by our tests."], "structure": {"cell": {"a": 4.89, "b": 8.403, "c": 5.17, "beta": 92.93}, "sites": [["W", "1a", 0, 0, 0], ["Te", "1b", 0, 0.1882, 0.5], ["Te", "1c", 0.5, 0.6809, 0], ["Te", "1d", 0.5, 0.4995, 0.5], ["O", "2e", 0.2027, 0.1638, 0.1957], ["O", "2e", 0.2094, 0.0283, 0.696], ["O", "2e", 0.2535, 0.3472, 0.6345], ["O", "2e", 0.2573, 0.8445, 0.1041], ["O", "2e", 0.285, 0.5204, 0.177], ["O", "2e", 0.2918, 0.6657, 0.675]], "relaxed_in": "r²SCAN", "starting_structure": "a calculated one from the Alexandria database"}, "values": {"refractive_index_at_long_wavelengths": 2.0, "electronic_permittivity": 4.01, "refractive_index_at_589_nm": 2.06, "refractive_index_at_589_nm_by_polarisation": {"nearly perpendicular to the bc plane": 2.01, "along b": 2.07, "at 5° from c": 2.09}, "birefringence_at_long_wavelengths": 0.079, "birefringence_at_589_nm": 0.084, "abbe_number": 25, "onset_of_direct_absorption_at_1_per_μm_eV": 4.01, "onset_above_band_gap_eV": 0.5, "onset_of_direct_absorption_at_10_per_μm_eV": 4.67, "direct_absorption_at_589_nm_per_μm": 0, "efficiency_of_an_ideal_solar_cell_0.5_μm_thick_by_direct_absorption_percent": 0.2}, "ground_state": {"method": "r²SCAN", "program": "dft", "energy_above_hull_meV_per_atom": 73, "magnetic_order": "none"}, "notes_on_the_results": {"notes": ["Every transition is moved up by 1.06 eV, which makes the least direct gap 3.58 eV, as in HSE06. The band gap in HSE06 is 3.51 eV, and without phonons nothing is absorbed between the two.", "The transition across r²SCAN's least direct gap, at Γ, is weak: its Kane energy 2|p|²/m is 0.02 eV, as a mean over polarisations. The first transition at that point whose mean Kane energy is 1 eV or more lies 1.16 eV higher.", "Direct absorption that is under 1 per μm, but can still matter in a thick piece, begins at the least direct gap of 3.58 eV.", "Some polarisation reaches 1 per μm at 3.76 eV, and at 4.14 eV all of them do, a spread of 0.38 eV. The first polarisation lies along a and the last at 18° from c, 76° apart.", "Up to 11 eV, the mean ε₂, smoothed, has a peak of 5.0 at 6.0 eV.", "The remaining notes are on the crystal's structure and ground state.", "Another structure of this formula, one from the Materials Project in space group P-1, lies 62 meV per atom below the crystal."]}, "run_times": {"this_property": ["HSE06 single point with band energies (16 atoms, 48 k-points, bands at 4 k-points): 39 s on 16 vCPUs (AMD EPYC).", "r²SCAN single point with independent-particle optics, 2 runs (16 atoms, 90 k-points): 35 s (1 k-point for the optics, 31 empty bands) and 5.3 min (52 empty bands) on 4 vCPUs (AMD EPYC).", "Together these used 34 vCPU-minutes."]}}